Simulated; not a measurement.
{"formula": "Nb6InSb", "space_group": "Pm-3", "property": "plasma frequency and Fermi velocity", "method": {"name": "r²SCAN", "program": "The DFT code and BoltzTraP2 26.3.1", "known_error": "In our tests on 28 metals, its plasma frequencies missed the measured ones by 13% in the median and were mostly too high, most of all in the magnets Fe and FeSn, at 1.7 and 2.6 times the measured."}, "notes": ["BoltzTraP2 interpolated the bands from 568 irreducible k-points. The sums over the Fermi surface are at 300 K, without spin–orbit coupling. The plasma frequency is Drude's, unscreened. All electrons are taken to have one mean free path λ, which isn't calculated. Correlations that make electrons heavier are left out.", "These are the figures of the magnetic order that is given, and can change much with that order."], "caution": "The crystal's structure or ground state is in some doubt; see the notes after the results.", "values": {"plasma_frequency_eV": 3.36, "rms_fermi_velocity_1e5_m_per_s": 2.54, "resistivity_times_mean_free_path_1e-16_ohm_m2": 12.6, "spin_polarisation_of_current_percent": -3}, "structure": {"cell": {"a": 5.297}, "sites": [["Nb", "6f", 0.254, 0, 0.5], ["In", "1a", 0, 0, 0], ["Sb", "1b", 0.5, 0.5, 0.5]], "relaxed_in": "r²SCAN", "starting_structure": "a calculated one, made by putting other elements into a structure from the Materials Project or the Crystallography Open Database and relaxing it with the learned potential PET-OMat"}, "ground_state": {"method": "r²SCAN", "program": "dft", "energy_above_hull_meV_per_atom": 21, "magnetic_order": "ferromagnetic", "kind_of_order_is_decided_in_this_method": false}, "notes_on_the_results": {"notes": ["The mean plasma frequency is 2.34 eV for the majority spin and 2.41 eV for the minority spin, which add in squares. In these sums the two spins have 0.63 and 0.60 states per eV and atom, with root-mean-square velocities of 2.48 and 2.61 × 10⁵ m/s. With one relaxation time, the current's spin polarisation is 3%, in favour of the minority spin.", "The remaining notes are on the crystal's structure and ground state.", "The magnetic order is undecided, since the lowest states are too close to rank with confidence. DFT often gives a metal weak moments that the real one lacks, so this one's may not be real."]}, "run_times": {"this_property": ["r²SCAN single point with band energies, 7 runs (8 atoms, 686 k-points, spin-polarised): from 9 s (bands at 226 k-points) to 24 s (bands at 568 k-points) on 16 vCPUs (AMD EPYC), summing to 1.9 min.", "BoltzTraP2, band interpolation and Boltzmann transport, 4 runs (8 atoms, 16 bands): from 7 s (38 irreducible k-points) to 12 s (226 irreducible k-points) on 4 vCPUs (Intel Xeon), summing to 37 s.", "Together these used 33 vCPU-minutes."]}}